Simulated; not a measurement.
{"formula": "CaZnOS", "space_group": "P6_3mc", "property": "second-order optical susceptibility", "method": {"name": "r²SCAN perturbation theory to third order, for the electrons at low frequency with the ions held", "program": "The DFT code, with our own scripts for the figures over directions", "known_error": "In our tests on 17 crystals with gaps over 1.5 eV in r²SCAN, a main entry was typically 15% from the one measured with infrared light and at worst 3 times it, in NaNO₂, and small entries were far rougher."}, "notes": ["The response has local fields but no excitons, and keeps r²SCAN's own gap, which is about 3.4 eV on its k-mesh, though a mesh can miss the band edges.", "d is half of χ⁽²⁾, in Voigt's notation with x along a and z along c. Symmetry, and Kleinman's at low frequency, gives the entries that aren't listed, and all change sign in the inverted crystal.", "A powder's d is Kurtz and Perry's root mean square over orientations, which ignores phase matching. The largest d is a size, without its sign.", "Miller's ratio is the powder's d over the cube of the mean linear susceptibility.", "r²SCAN can make the gap of an oxide of Zn far too narrow and the electrons' response too large, as in our tests it made ZnO's d₃₃ three times what Zu et al. (arXiv:2304.14532) measured.", "The remaining notes are on the crystal's structure and ground state.", "The gap in r²SCAN is typically 20 to 30% too narrow, by our tests."], "values": {"powder_d_pm_per_V": 2.61, "largest_d_with_pump_and_harmonic_polarised_alike_pm_per_V": 5.15, "light_polarised_for_that_d": "along c", "d_pm_per_V": {"d33": -5.15, "d31": -0.93}, "refractive_indices_for_light_polarised": {"across c": 2.154, "along c": 2.009}, "miller_ratio_pm_per_V": 0.064}, "structure": {"cell": {"a": 3.75, "c": 11.333}, "sites": [["Ca", "2b", "1/3", "2/3", 0], ["Zn", "2a", 0, 0, 0.229], ["O", "2a", 0, 0, 0.0616], ["S", "2b", "1/3", "2/3", 0.3107]], "relaxed_in": "r²SCAN", "starting_structure": "a calculated one from the Materials Project"}, "ground_state": {"method": "r²SCAN", "program": "dft", "energy_above_hull_meV_per_atom": 5, "magnetic_order": "none"}, "run_times": {"this_property": ["r²SCAN DFPT Raman tensors and χ⁽²⁾ with their ground state (8 atoms, 32 k-points, 484-point k-mesh for the density and further k-points of its own for the field's response): 64 s on 16 vCPUs (AMD EPYC)."]}}